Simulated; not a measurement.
{"formula": "Ca3AsN", "space_group": "Pnma", "property": "point defect", "of": {"defect": "N on As's site"}, "method": {"name": "r²SCAN supercell at one k-point, searched from several starting structures in PBEsol, corrected for its size, and set against HSE06's band edges", "program": "VASP 6.6.1, with our DFT code for the band edges and the permittivity, and pydefect 0.10.1 for the correction"}, "notes": ["Charges from +2 to −2 were calculated, in a supercell of 60 atoms whose images lie 9.5 Å apart. There, at one mean-value k-point, away from Γ, VASP relaxed 20 defect structures with PBEsol, and then, with r²SCAN, the best at each charge that the defect held. A relaxation stops, often at its first step in the second functional, once it is predicted to gain under 4 meV more in the first or 8 meV in the second, and that gain is counted. One that runs out of steps may have up to 50 meV left. The size correction (after Kumagai and Oba) uses a static permittivity of 23 to 26 by axis.", "N₂ is taken as no richer than at 1000 K and 1 bar, and all else is at 0 K.", "The remaining notes are on the crystal's structure and ground state.", "The gap in r²SCAN is typically 20 to 30% too narrow, by our tests."], "caution": "Some of these results are doubtful; see the notes after them.", "structure": {"cell": {"a": 6.699, "b": 9.502, "c": 6.701}, "sites": [["Ca", "4c", 0.0062, 0.25, 0.0396], ["Ca", "8d", 0.2186, 0.0204, 0.7186], ["As", "4c", 0.4834, 0.25, -0.0019], ["N", "4a", 0, 0, 0]], "relaxed_in": "r²SCAN", "starting_structure": "a measured one from the Crystallography Open Database"}, "values": {"host_band_gap_eV": 1.7, "stable_charges": [0, -1], "transition_levels": [{"charges": "0/-1", "above_valence_band_eV": 1.63, "below_conduction_band_eV": 0.07}], "formation_energy_with_fermi_level_at_valence_band_top_eV": {"0": 1.35, "-1": 2.98, "-2": 4.86}, "formation_energy_with_fermi_level_in_mid_gap_eV": 1.35, "growth_for_these_energies": {"favours_the_defect": "most", "chemical_potentials_from_elements_at_0_K_eV": {"N": -1.03, "As": -2.75}, "in_equilibrium_with": ["solid Ca₃N₂ from the Materials Project"]}, "opposite_growth": {"chemical_potentials_from_elements_at_0_K_eV": {"N": -2.52, "As": -2.92}, "in_equilibrium_with": ["solid Ca₃As₂ from our own calculations"], "adds_to_formation_energy_eV": 1.32}, "unpaired_electrons": {"0": 0, "-1": 1}}, "ground_state": {"method": "r²SCAN", "program": "our DFT code", "energy_above_hull_meV_per_atom": 0, "magnetic_order": "none"}, "notes_on_the_results": {"notes": ["Aligned by the mean electrostatic potential, HSE06's valence-band top lies 0.32 eV below r²SCAN's, and its conduction-band bottom 0.13 eV above r²SCAN's, whose gap is 1.25 eV with the supercell's settings. Unless it is said below, a deep level stays put while those edges move, so its depth changes by that edge's shift.", "At a charge of 0, it has 4 Ca at 2.41 to 2.45 Å, where As had 10 Ca at 3.06 to 3.61 Å (of which 6 Ca are now 3.83 to 4.34 Å away), and lies 1.0 Å off the site. At a charge of −1, with one unpaired electron and 39% of the atoms' spin on one N, it has 4 Ca at 2.33 to 2.45 Å, where As had 10 Ca at 3.06 to 3.61 Å (of which 6 Ca are now 3.94 to 4.52 Å away), and lies 1.3 Å off the site.", "At a charge of −2 it or the atoms near it can rearrange, but the best such structure that was found misses being stable by 0.18 eV where it comes nearest: it has 6 Ca at 2.38 to 2.57 Å, where As had 10 Ca at 3.06 to 3.61 Å (of which 4 Ca are now 4.09 to 4.61 Å away), and lies 1.5 Å off the site, and 3 Ca atoms have moved 0.6 to 0.7 Å towards the defect's site.", "These numbers aren't settled, and are only for information. With the Fermi level at the valence-band top, the formation energy came out at 4.43 eV at a charge of +2.", "With the Fermi level at the valence-band top, the formation energy is 3.92 eV at a charge of +1. By these runs that charge is never stable, and in a larger cell the defect may not keep it.", "The level (0/−1) lies inside r²SCAN's own conduction band, and would leave the gap if it moved with that edge to HSE06's. The level (0/−1) lies so near the conduction-band bottom that the charge −1 may not be stable. An electron that might trap itself beside it wasn't sought. Only the nearest neighbours are listed, so longer bonds may be left out."], "on_the_method": {"known_error": "This sort of defect wasn't checked systematically, but donors' levels deeper than 0.1 eV were 0.4 eV from measured ones on average, and anion vacancies' 0.6 eV; formation energies were 0.5 eV off for Schottky and Frenkel pairs, nearly all in halides, and a like calculation of neutral oxygen vacancies was 0.8 eV off."}}, "run_times": {"this_property": ["Our DFT code, r²SCAN single point (20 atoms, 24 k-points): 12 s on 4 vCPUs (Intel Xeon).", "Our DFT code, HSE06 single point (20 atoms, 32 k-points): 69 s on 32 vCPUs (Intel Xeon).", "Our DFT code, r²SCAN single point with band energies (20 atoms, 54 k-points, bands at 4 k-points): 23 s on 4 vCPUs (Intel Xeon).", "Our DFT code, r²SCAN DFPT Γ-point phonons, permittivity and Born charges with their ground state (20 atoms, 72 k-points, further k-points of its own for the field's response): 3.4 min on 16 vCPUs (AMD EPYC).", "pydefect, finite-size charge corrections, 20 runs: 2 to 3 s each on 4 vCPUs, summing to 47 s.", "Its runs, timed or not, include those on the perfect crystal, and any on an element, but not those behind its hull of competing phases."]}}